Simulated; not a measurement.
{"formula": "GdAlO3", "space_group": "Imma", "property": "relaxed structure and formation energy", "method": {"name": "r²SCAN", "program": "dft", "known_error": "On oxides and halides in our tests, it missed measured formation enthalpies by 0.07 eV per atom and volumes by 1% on average. Its competing phases and elements may have used any of our builds. Put on one zero, their energies agreed within 0.13 meV per atom in nine of ten, but about one magnetic run in fifty ended in another state."}, "notes": ["The hull is built from a list of measured and predicted phases of these elements, in the same method. Most of those were relaxed by a learned potential and then loosely by DFT, which in a few left the potential's cell as it was.", "A label such as O1 counts that element's sites, in the structure's order.", "The formation energy is relative to ferromagnetic hcp Gd, fcc Al and O₂ molecules.", "The gap in r²SCAN is typically 20 to 30% too narrow, by our tests.", "r²SCAN can choose the wrong magnetic order, or give one to a crystal that really has none."], "caution": "Some of these results are doubtful; see the notes after them.", "values": {"formation_energy_eV_per_atom": -3.569, "energy_above_hull_meV_per_atom": 10, "cohesive_energy_eV_per_atom": 6.8, "band_gap_eV": 4.54, "gap_is_direct": false, "least_direct_gap_eV": 4.59, "density_g_per_cm3": 7.49, "volume_Å3_per_atom": 10.3, "magnetic_order": "antiferromagnetic", "kind_of_order_is_decided_in_this_method": true, "net_moment_μB_per_formula_unit": 0.0, "dimensions_of_bonding": 3, "is_polar": false, "nearest_neighbours_Å": {"Al–O": 1.89, "Gd–O": 2.28}, "neighbours": {"Gd": "11 O at 2.28 to 2.89 Å [1 more O at 3.01 Å]", "Al": "6 O (4 at 1.89 and 2 at 1.91 Å) [AlO₆ octahedron]", "O1": "2 Al at 1.91 Å (155° apart) and 3 Gd (1 at 2.28 and 2 at 2.66 Å)", "O2": "2 Al at 1.89 Å (161° apart) and 4 Gd (2 at 2.39 and 2 at 2.89 Å)"}, "shortest_distances_of_other_pairs_Å": {"Gd–Al": 3.19, "Gd–Gd": 3.65, "Al–Al": 3.72}, "lowest_mixture_of_other_formulas": [{"formula": "Gd3Al5O12", "space_group": "Ia-3d", "share_of_atoms": 0.8, "formation_energy_eV_per_atom": -3.519, "structure_is_from": "the Materials Project"}, {"formula": "Gd2O3", "space_group": "Ia-3", "share_of_atoms": 0.2, "formation_energy_eV_per_atom": -3.722, "structure_is_from": "the Materials Project"}], "energy_above_that_mixture_meV_per_atom": -10}, "measured": ["Measured on GdAlO3 (perovskite, Pnma): density 7.4 g/cm³ (theoretical full density).", "Measured on GdAlO3 (perovskite, Pnma): density 7.44 g/cm³.", "Measured on GdAlO3 (perovskite, Pnma): formation enthalpy -1785 kJ/mol (298 K).", "Measured on GdAlO3 (Pnma): optical gap 7.08 eV (host exciton energy).", "Measured on GdAlO3 (Pnma): volume 10.38 Å³/atom (295 K, diffraction)."], "structure": {"cell": {"a": 5.238, "b": 7.44, "c": 5.287}, "sites": [["Gd", "4e", 0, 0.25, 0.4908], ["Al", "4a", 0, 0, 0], ["O", "4e", 0, 0.25, 0.9221], ["O", "8g", 0.25, 0.0424, 0.25]], "relaxed_in": "r²SCAN", "before_relaxation": {"source": "a guess, made by putting other elements into another crystal's structure, and relaxing or resizing it with learned potentials", "space_group": "Imma", "cell": {"a": 5.239, "b": 7.426, "c": 5.276}, "sites": [["Gd", "4e", 0, 0.25, 0.4908], ["Al", "4a", 0, 0, 0], ["O", "4e", 0, 0.25, 0.9232], ["O", "8g", 0.25, 0.0417, 0.25]]}}, "notes_on_the_results": {"notes": ["A learned potential took the relaxation's first steps, and DFT finished it. Its relaxation looked for no distortion of lower symmetry, except any that an order of spins or orbitals brings. A separate calculation of its harmonic phonons, in the same method, gave an imaginary mode. That may mean that the crystal would distort at 0 K, but in a metal or a magnet it can also be only an error of that calculation. These values are for the structure as given.", "Through its 11 O, Gd shares faces with 4 Gd and 6 Al, edges with 2 Gd and 2 Al, and corners with 10 Gd. Through its 6 O, Al shares faces with 6 Gd, edges with 2 Gd, and corners with 6 Al (Al–O–Al 155 to 161°).", "The crystal lies 10 meV per atom above another structure of this formula, a measured one (COD 2014561) in space group Pnma. That structure has a formation energy of −3.579 eV per atom and 10.4 Å³ per atom, and is listed with 20 atoms in its primitive cell. On its own mesh of k-points, that structure's gap is 4.8 eV in r²SCAN (a full calculation may find another magnetic order, and a gap that differs by about 1 eV).", "The relaxed crystal is itself among the listed phases, one built by analogy with a form of LaAlO₃.", "The band gap is indirect, from the zone-boundary point k = (0.5, 0, 0.5) to the zone-boundary point k = (0, 0.5, 0.5). The least direct gap lies at the zone-boundary point k = (0.5, 0, 0.5). Here k is in the reciprocal axes of the conventional cell."]}, "run_times": {"relaxation_and_ground_state": ["The learned potential PET-OMat, first guess at the structure, which DFT may not use (10 atoms): 9 s on 4 vCPUs (Intel Xeon).", "r²SCAN single point, 13 runs (spin-polarised): from 6 s (10 atoms, 108 k-points) to 18 s (10 atoms, 7×7×7 k-mesh) on 4 vCPUs (AMD EPYC), summing to 2.0 min.", "r²SCAN single point (20 atoms, 64 k-points, spin-polarised, light settings): 7 s on 16 vCPUs (AMD EPYC).", "r²SCAN relaxation (10 atoms, 108 k-points, spin-polarised, 5 steps): 10 s on 4 vCPUs (AMD EPYC).", "r²SCAN single point with band energies (10 atoms, 7×7×7 k-mesh, bands at 97 k-points, spin-polarised): 9 s on 16 vCPUs (AMD EPYC).", "r²SCAN single point with band energies (10 atoms, 7×7×7 k-mesh, bands at 22 k-points, spin-polarised): 17 s on 4 vCPUs (AMD EPYC).", "Together these used 15 vCPU-minutes."]}}